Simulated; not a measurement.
{"formula": "BaVF4", "space_group": "Cmcm", "property": "band gap", "method": {"name": "HSE06, without phonons or spin–orbit coupling", "program": "dft", "known_error": "In our tests on 44 magnetic insulators of 3d metals, HSE06 missed the measured gap, mostly an edge of absorption, by 0.7 eV on average, and was usually too wide."}, "notes": ["Whether the gap is direct is judged in the zone of the magnetic cell, which is twice as large as the crystal's primitive cell and folds its bands.", "Excitations within a partly filled d shell can absorb light far below this gap.", "The remaining notes are on the crystal's structure and ground state.", "r²SCAN+U can choose the wrong magnetic order, or give one to a crystal that really has none."], "structure": {"cell": {"a": 4.235, "b": 14.64, "c": 5.887}, "sites": [["Ba", "4c", 0, 0.3518, 0.25], ["V", "4c", 0, 0.0956, 0.25], ["F", "4a", 0, 0, 0], ["F", "4c", 0, 0.5924, 0.25], ["F", "8f", 0, 0.1912, 0.5033]], "relaxed_in": "r²SCAN+U (U = 1 eV on V)", "starting_structure": "a calculated one from the Alexandria database"}, "values": {"band_gap_eV": 3.55, "gap_type": "indirect", "least_direct_gap_eV": 3.61, "sizes_of_the_largest_moments_within_atomic_spheres_μB": {"V": 2.22}}, "ground_state": {"method": "r²SCAN+U", "program": "dft", "energy_above_hull_meV_per_atom": 21, "band_gap_eV": 2.68, "magnetic_order": "antiferromagnetic"}, "notes_on_the_results": {"notes": ["The remaining notes are on the crystal's structure and ground state.", "The crystal lies 21 meV per atom above another structure of this formula, one built by analogy in space group Cmc2_1."]}, "run_times": {"this_property": ["HSE06 single point with band energies (24 atoms, 24 k-points, bands at 4 k-points, spin-polarised): 51 s on 16 vCPUs (AMD EPYC)."]}}